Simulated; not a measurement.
{"formula": "Mg3Ag2Au", "space_group": "P-3m1", "property": "relaxed structure and formation energy", "method": {"name": "r²SCAN", "program": "dft", "known_error": "On alloys and other crystals with few anions or none in our tests, it missed measured formation enthalpies by 0.05 eV per atom and volumes by 1.5% on average. Its competing phases and elements may have used any of our builds. Put on one zero, their energies agreed within 0.13 meV per atom in nine of ten, but about one magnetic run in fifty ended in another state."}, "notes": ["A learned potential took the relaxation's first steps, and DFT finished it. No distortion of lower symmetry was looked for, except any that an order of spins or orbitals brings, so the crystal may be unstable against one.", "The values with spin–orbit coupling rest on a further run, with no atom moved. All the others leave it out.", "The hull is built from a list of measured and predicted phases of these elements, in the same method. Most of those were relaxed by a learned potential and then loosely by DFT, which in a few left the potential's cell as it was.", "In our tests the cohesive energies of 22 transition metals missed by 0.4 eV per atom on average, and a compound carries its elements' errors in proportion.", "The states at the Fermi level are averaged over about 0.1 eV.", "A label such as Mg1 counts that element's sites, in the structure's order.", "The formation energy is relative to hcp Mg, fcc Ag and fcc Au.", "Our list of phases has no other structure of this formula, so none was compared."], "values": {"formation_energy_eV_per_atom": -0.359, "energy_above_hull_meV_per_atom": 0, "cohesive_energy_eV_per_atom": 2.74, "band_gap_eV": 0.0, "states_at_fermi_level_per_eV_per_atom": 0.26, "unenhanced_sommerfeld_coefficient_mJ_per_K2_per_mol_of_atoms": 0.61, "density_g_per_cm3": 7.56, "volume_Å3_per_atom": 17.78, "magnetic_order": "none", "formation_energy_with_spin_orbit_eV_per_atom": -0.365, "band_gap_with_spin_orbit_eV": 0.0, "states_at_fermi_level_with_spin_orbit_per_eV_per_atom": 0.26, "dimensions_of_bonding": 3, "is_polar": false, "nearest_neighbours_Å": {"Mg–Ag": 2.81, "Mg–Au": 2.83}, "neighbours": {"Mg1": "5 Ag (1 at 2.81 and 4 at 2.88 Å), 3 Au at 2.85 Å and 6 Mg (3 at 3.26 and 3 at 3.28 Å)", "Mg2": "4 Au at 2.83 Å, 4 Ag (3 at 2.85 and 1 at 2.89 Å) and 6 Mg (3 at 3.26 and 3 at 3.31 Å)", "Mg3": "7 Ag (3 at 2.82, 1 at 2.84 and 3 at 2.87 Å), 1 Au at 2.83 Å and 6 Mg (3 at 3.28 and 3 at 3.35 Å)", "Ag1": "8 Mg (2 at 2.81 and 6 at 2.85 Å) and 6 Au at 3.27 Å", "Ag2": "8 Mg (6 at 2.87 and 2 at 2.88 Å) and 6 Ag at 3.26 Å", "Ag3": "8 Mg at 2.82 to 2.89 Å, 3 Ag at 3.26 Å and 3 Au at 3.34 Å", "Au": "8 Mg (5 at 2.83 and 3 at 2.85 Å) and 6 Ag (3 at 3.27 and 3 at 3.34 Å)"}, "lowest_mixture_of_other_formulas": [{"formula": "Mg2AgAu", "space_group": "Fm-3m", "share_of_atoms": 0.667, "formation_energy_eV_per_atom": -0.433, "structure_is_from": "the Materials Project"}, {"formula": "MgAg", "space_group": "Pm-3m", "share_of_atoms": 0.333, "formation_energy_eV_per_atom": -0.211, "structure_is_from": "the Materials Project"}], "energy_above_that_mixture_meV_per_atom": -1}, "structure": {"cell": {"a": 4.652, "c": 11.381}, "sites": [["Mg", "2c", 0, 0, 0.2472], ["Mg", "2d", "1/3", "2/3", 0.0847], ["Mg", "2d", "1/3", "2/3", 0.5877], ["Ag", "1a", 0, 0, 0], ["Ag", "1b", 0, 0, 0.5], ["Ag", "2d", "1/3", "2/3", 0.3382], ["Au", "2d", "1/3", "2/3", 0.8362]], "relaxed_in": "r²SCAN", "before_relaxation": {"source": "a calculated one from the Alexandria database", "space_group": "P-3m1", "cell": {"a": 4.709, "c": 11.434}, "sites": [["Mg", "2c", 0, 0, 0.2474], ["Mg", "2d", "1/3", "2/3", 0.0851], ["Mg", "2d", "1/3", "2/3", 0.5878], ["Ag", "1a", 0, 0, 0], ["Ag", "1b", 0, 0, 0.5], ["Ag", "2d", "1/3", "2/3", 0.3386], ["Au", "2d", "1/3", "2/3", 0.8368]]}}, "notes_on_the_results": {"notes": ["The relaxed crystal is itself among the listed phases, one from Alexandria.", "No lower state came from starting with parallel spins."]}, "run_times": {"relaxation_and_ground_state": ["The learned potential PET-MAD, first guess at the structure, which DFT may not use (12 atoms): 13 s on 4 vCPUs (AMD EPYC).", "r²SCAN single point, 5 runs (12 atoms): from 9 s (144 k-points, light settings) to 23 s (540 k-points) on 4 vCPUs (AMD EPYC), summing to 75 s.", "r²SCAN relaxation, 2 runs (12 atoms, 4 steps): 7 s (243 k-points) and 13 s (540 k-points) on 16 vCPUs (AMD EPYC).", "r²SCAN single point with band energies (12 atoms, 243 k-points, bands at 139 k-points): 13 s on 16 vCPUs (AMD EPYC).", "r²SCAN single point with density of states (12 atoms, 144 k-points, 1,152-point k-mesh for the density of states): 10 s on 16 vCPUs (AMD EPYC).", "r²SCAN+SOC single point with density of states (12 atoms, 144 k-points, 1,152-point k-mesh for the density of states): 28 s on 16 vCPUs (AMD EPYC).", "Together these used 25 vCPU-minutes."]}}